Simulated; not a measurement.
{"material": "Pd3Be", "structure_type": "space group Cmcm", "space_group": "Cmcm (63)", "method": "Plane-wave PAW DFT, on a perfect, fully ordered crystal. r²SCAN, PBEsol and RPBE each relaxed it at 0 K within its space group, and searched its primitive cell for a lower electronic or magnetic state. Each keeps its own lattice. The main method is r²SCAN, whose lattice and moments any further method takes, with no such search. Spin–orbit coupling is left out unless it's named. The linearised Boltzmann equation was solved with harmonic phonons and their couplings from density-functional perturbation theory. It leaves out thermal expansion, anharmonicity, defects, and scattering by other electrons or by spins. A mean resistivity is that of the mean conductivity. A mean free path is the Fermi surface's ρλ over the resistivity, unless it's weighted by the current.", "lab_check": "This method missed its lab check. At room temperature the main method differed from the measured phonon-limited resistivities of 10 compounds by a factor of 1.6 on average (7 too low). Studies of one compound can differ by 70%. It differed from 16 less certain values, most of which include defects' resistance, by a factor of 1.9 on average (15 too low).", "conventional_cell_by_method": {"r²SCAN": {"a_A": 2.8738, "b_A": 9.5421, "c_A": 7.6277}, "PBEsol": {"a_A": 2.827, "b_A": 9.6453, "c_A": 7.5028}, "RPBE": {"a_A": 2.9274, "b_A": 9.6866, "c_A": 7.7552}}, "primitive_cell_in_r²SCAN": {"vectors_A": [[1.4369, -4.771, 0.0], [1.4369, 4.771, 0.0], [0.0, 0.0, 7.6277]], "fractional_sites": [["Pd", 0.9312, 0.0688, 0.25], ["Pd", 0.0688, 0.9312, 0.75], ["Pd", 0.6361, 0.3639, 0.0614], ["Pd", 0.3639, 0.6361, 0.5614], ["Pd", 0.6361, 0.3639, 0.4386], ["Pd", 0.3639, 0.6361, 0.9386], ["Be", 0.2449, 0.7551, 0.25], ["Be", 0.7551, 0.2449, 0.75]]}, "by_method": {"r²SCAN": {"resistivity_uohm_cm": {"295 K": {"along a": 3.72, "along b": 5.57, "along c": 7.69, "mean": 5.19}, "373 K": {"along a": 4.8, "along b": 7.18, "along c": 9.91, "mean": 6.68}, "673 K": {"along a": 8.95, "along b": 13.4, "along c": 18.3, "mean": 12.4}}, "at_295_K": {"mean_free_path_nm": {"along a": 25.8, "along b": 22.5, "along c": 19.4}, "current_weighted_mean_free_path_nm": {"along a": 27.3, "along b": 23.5, "along c": 20.5}}, "on_the_0_K_Fermi_surface": {"electron_phonon_coupling": 0.142, "transport_coupling": {"along a": 0.129, "along b": 0.137, "along c": 0.151}, "log_mean_phonon_meV": 14.2, "squared_plasma_energy_eV2": {"along a": 38.0, "along b": 27.3, "along c": 21.5}}}, "PBEsol": {"resistivity_uohm_cm": {"295 K": {"along a": 4.11, "along b": 7.39, "along c": 9.93, "mean": 6.26}, "373 K": {"along a": 5.32, "along b": 9.56, "along c": 12.8, "mean": 8.09}, "673 K": {"along a": 10.0, "along b": 18.1, "along c": 23.1, "mean": 15.1}}, "at_295_K": {"mean_free_path_nm": {"along a": 21.5, "along b": 17.9, "along c": 15.7}, "current_weighted_mean_free_path_nm": {"along a": 23.3, "along b": 19.1, "along c": 16.9}}, "on_the_0_K_Fermi_surface": {"electron_phonon_coupling": 0.15, "transport_coupling": {"along a": 0.137, "along b": 0.151, "along c": 0.16}, "log_mean_phonon_meV": 14.3, "squared_plasma_energy_eV2": {"along a": 37.0, "along b": 22.7, "along c": 17.5}}}, "RPBE": {"resistivity_uohm_cm": {"295 K": {"along a": 4.24, "along b": 6.34, "along c": 8.84, "mean": 5.92}, "373 K": {"along a": 5.46, "along b": 8.17, "along c": 11.4, "mean": 7.62}, "673 K": {"along a": 10.2, "along b": 15.2, "along c": 20.9, "mean": 14.2}}, "at_295_K": {"mean_free_path_nm": {"along a": 23.4, "along b": 20.4, "along c": 17.5}, "current_weighted_mean_free_path_nm": {"along a": 24.8, "along b": 21.4, "along c": 18.6}}, "on_the_0_K_Fermi_surface": {"electron_phonon_coupling": 0.14, "transport_coupling": {"along a": 0.127, "along b": 0.135, "along c": 0.15}, "log_mean_phonon_meV": 13.3, "squared_plasma_energy_eV2": {"along a": 33.1, "along b": 23.7, "along c": 18.6}}}, "r²SCAN with spin–orbit coupling": {"resistivity_uohm_cm": {"295 K": {"along a": 3.86, "along b": 5.95, "along c": 8.11, "mean": 5.45}, "373 K": {"along a": 4.98, "along b": 7.67, "along c": 10.4, "mean": 7.02}, "673 K": {"along a": 9.31, "along b": 14.3, "along c": 19.3, "mean": 13.1}}, "at_295_K": {"mean_free_path_nm": {"along a": 24.7, "along b": 21.6, "along c": 18.7}, "current_weighted_mean_free_path_nm": {"along a": 26.2, "along b": 22.6, "along c": 19.7}}, "on_the_0_K_Fermi_surface": {"electron_phonon_coupling": 0.144, "transport_coupling": {"along a": 0.131, "along b": 0.139, "along c": 0.153}, "log_mean_phonon_meV": 14.2, "squared_plasma_energy_eV2": {"along a": 37.2, "along b": 25.9, "along c": 20.7}}}}, "mean_resistivity_at_295_K": {"range_across_methods_as_percent_of_their_mean": 19.0, "over_copper's_in_the_same_functional": {"r²SCAN": 3.13, "PBEsol": 3.86, "RPBE": 3.17, "r²SCAN with spin–orbit coupling": 3.29}}, "convergence_in_r²SCAN_at_295_K": {"meshes": {"electrons": [20, 20, 8], "phonons": [5, 5, 2], "scattering": [20, 20, 8]}, "compared_with": {"electrons": [35, 35, 12], "phonons": [7, 7, 3], "scattering": [28, 28, 12]}, "largest_change_of_the_resistivity_along_an_axis_percent": 0.3}, "run_times": ["r²SCAN relaxation of the crystal, with a search for lower electronic states, in the DFT code (8 atoms): 135 s on 32 vCPUs (AMD EPYC).", "PBEsol relaxation of the crystal, with a search for lower electronic states, in the DFT code (8 atoms): 71 s on 32 vCPUs (AMD EPYC).", "RPBE relaxation of the crystal, with a search for lower electronic states, in the DFT code (8 atoms): 226 s on 32 vCPUs (AMD EPYC 9755).", "r²SCAN phonons and phonon-limited resistivity, in the DFT code, 2 runs (8 atoms): 3,720 to 7,857 s each on 32 vCPUs (AMD EPYC 9755, Intel Xeon).", "PBEsol phonons and phonon-limited resistivity, in the DFT code, 2 runs (8 atoms): 2,787 to 3,112 s each on 32 vCPUs (AMD EPYC, AMD EPYC 9755).", "RPBE phonons and phonon-limited resistivity, in the DFT code, 2 runs (8 atoms): 3,805 to 4,909 s each on 32 vCPUs (AMD EPYC 9755).", "r²SCAN with spin–orbit coupling phonons and phonon-limited resistivity, in the DFT code (8 atoms): 26,145 s on 32 vCPUs (AMD EPYC).", "phonons and phonon-limited resistivity in the DFT code, with no result as it passed its time limit, 2 runs: 43,204 s each on 32 vCPUs (Intel Xeon).", "r²SCAN with spin–orbit coupling phonons and phonon-limited resistivity, in the DFT code (8 atoms): 1,696 s on one H100.", "r²SCAN phonons and phonon-limited resistivity, in the DFT code (8 atoms): 1,494 s on one H100."]}